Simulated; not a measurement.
{"property": "how strain changes a hop's barrier", "host": "rhombohedral LaAlO3", "formula": "LaAlO3", "defect": "an interstitial Zn", "symbol": "Zn_i", "method": "Plane-wave PAW DFT, in a supercell of 160 sites with one k-point away from Γ, Gaussian smearing of 0.01 eV and no symmetry, at 0 K and without vibrations, dispersion or spin–orbit coupling. The starts are the lowest form and the highest saddle of the lowest path for long-range travel that a search with elastic bands had found in r²SCAN, without strain and with an older build. r²SCAN relaxed the atoms to 0.005 eV/Å without strain, and to 0.01 at each strain of the series. The saddle, to twice those forces, came from a minimum-mode search that tested its curvature and order once but not its ends, and was mostly followed by relaxations across that mode and our own Newton steps along it. HSE06 and PBEsol each moved the atoms again, without strain. Each method has its own lattice and elastic constants, and its cutoff's middle is 570 eV in r²SCAN, 510 eV in HSE06 and 510 eV in PBEsol. Each relaxed cell was searched for lower electronic states. A strained one starts from the unstrained structure and magnetic order, so another form may come lower under strain. Dipoles come from the stress less the perfect supercell's, averaged over the defect's own symmetry. Charged formation energies have Kumagai and Oba's correction, with r²SCAN's static permittivity and its slope in the strain. Their dipoles take the band edge's own slope, in place of the program's estimated offset. A barrier is a plain difference of energies.", "known_error": "This kind missed its check against measurements. The main methods missed five measured migration volumes, all small, by 93% of their mean size on average. Only one was in a host with a gap, germanium, where r²SCAN has the right sign but over twice the size. No saddle's anisotropy was checked. A migration volume can depend on the supercell's size, mostly in oxides and Ge. In r²SCAN a larger supercell changed 13 of 77 migration volumes by over 10% and 0.5 Å³, with a median of 19% among those. Ten of them were among the 32 in oxides, and two among the five in Ge.", "definitions": "Strain and stress are positive in tension. The conventional cell's a lies along x and its b in the plane of x and y, and tensors are listed as xx, yy, zz, yz, xz and xy. The elastic dipole is minus the formation energy's slope in the strain, with the atoms' chemical potentials fixed. The relaxation volume is that energy's slope in the pressure, where 1 Å³ is 6.24 meV/GPa. It's the crystal's change of volume at a fixed number of sites. An atom's listed neighbours are only its nearest, and may leave out bonds that are over about a tenth longer. A charged defect's values depend on where its electrons go, and have the Fermi level tied to the valence band's top unless they name the conduction band. Where a strain splits either edge, dipoles and slopes take its mean. The barrier is the saddle's energy over the lowest form's, which needn't lie beside it, and leaves out the defect's formation. The migration dipole is the saddle's less the mean over the lowest form's orientations, and a positive migration volume means that pressure raises the barrier. Under biaxial strain the crystal is a film on the named plane with a free face, and under uniaxial stress a bar along the named direction with free sides, both by linear elasticity. Slopes are for the printed orientation under each equivalent plane or direction. The series takes at each sign the one that lowers the energy most, as if the defect could turn, and does so for the form and the saddle separately, so it gives the easiest copy of this hop, which needn't be enough for long-range travel. The barrier's slopes hold only while a strain splits the lowest form's orientations by less than kT.", "notes": ["This host's stress is far from linear in a strain of 1%, so its elastic constants, and the volumes and slopes that rest on them, are rough.", "The search for this path had a lower r²SCAN barrier in a larger supercell, so the barrier here, and any rate from it, probably depends on the cell's size.", "This charge needn't be the stable one at a given Fermi level.", "The series has no value for the lowest form at a biaxial strain of -2% and a uniaxial strain of -1%, since the whole supercell distorted, so the strained host may not be stable around it.", "At a uniaxial strain of +1% in r²SCAN, the saddle may have changed its form, as its energy is 17 meV higher than the stresses account for.", "The series has no value for the saddle at a biaxial strain of -2%, since the whole supercell distorted, so the strained host may not be stable around it."], "host_crystal": {"space_group": "R-3c", "a_b_c_Å": {"r²SCAN": [5.369, 5.369, 13.111], "HSE06": [5.359, 5.359, 13.07], "PBEsol": [5.354, 5.354, 13.05]}, "volume_per_atom_Å3": {"r²SCAN": 10.91, "HSE06": 10.83, "PBEsol": 10.8}, "bulk_modulus_GPa": {"r²SCAN": 200, "HSE06": 200, "PBEsol": 195}, "elastic_constants_in_r²SCAN_GPa": {"C11": 335, "C12": 164, "C13": 95, "C14": 47, "C24": -47, "C33": 427, "C44": 114, "C56": 47, "C66": 86}, "band_gap_eV": {"r²SCAN": 4.39, "HSE06": 5.46, "PBEsol": 3.94}, "gap_under_pressure_meV_per_GPa": {"r²SCAN": -5.9, "HSE06": -9.1, "PBEsol": -7.3}}, "lowest_form": {"charge": 2, "net_spin_μB": 0, "structure_in_r²SCAN": {"point_group_within_0.1_Å": "-1", "in_words": "One Zn lies between the sites, with 4 O at 1.92 to 1.93 Å and 2 La at 2.49 Å. The host's other largest moves are La by 0.59 Å and La by 0.59 Å.", "nearest_atoms_Å": ["Zn 0.00 0.00 0.00", "O -0.09 -1.51 -1.18", "O 0.09 1.51 1.18", "O 1.45 0.73 -1.03", "O -1.45 -0.73 1.03", "La -1.75 1.04 -1.43", "La 1.75 -1.04 1.43"]}, "Bader_charges_and_volumes_in_r²SCAN": "Zn +1.21 e and 7.6 Å³; the perfect host's Al +2.60 e and 3.0 Å³; the perfect host's La +2.14 e and 16.6 Å³; the perfect host's O -1.58 e and 11.6 Å³", "elastic_dipole_eV": {"r²SCAN": [22.7, 18.1, 25.5, -4.6, 9.2, -2.8], "HSE06": [22.1, 18.3, 26.8, -4.6, 9.4, -1.7], "PBEsol": [20.6, 18.4, 26.6, -3.7, 8.3, -0.8]}, "relaxation_volume_Å3": {"r²SCAN": 17.6, "HSE06": 17.8, "PBEsol": 17.8}, "relaxation_volume_with_the_Fermi_level_at_the_conduction_band_Å3": {"r²SCAN": 15.7, "HSE06": 14.9, "PBEsol": 15.5}}, "saddle": {"charge": 2, "net_spin_μB": 0, "structure_in_r²SCAN": {"point_group_within_0.1_Å": "2", "in_words": "One Zn lies between the sites, with 1 O at 1.77 Å, 4 O at 2.06 to 2.07 Å, 1 La at 2.32 Å and 2 Al at 2.40 Å. The host's other largest moves are La by 0.73 Å, O by 0.52 Å and O by 0.34 Å.", "nearest_atoms_Å": ["Zn 0.00 0.00 0.00", "O -1.77 0.00 0.00", "O 0.20 2.05 -0.12", "O 0.20 -2.05 0.12", "O 0.18 0.56 1.98", "O 0.18 -0.56 -1.99", "La 2.32 0.00 0.00", "Al -1.25 1.68 1.18", "Al -1.25 -1.68 -1.18", "O 4.45 0.00 0.00"]}, "Bader_charges_and_volumes_in_r²SCAN": "Zn +1.20 e and 7.4 Å³", "elastic_dipole_eV": {"r²SCAN": [48.5, 12.1, 18.9, 1.5, 0.0, 0.0], "HSE06": [48.5, 11.3, 19.3, 1.5, 0.0, 0.0], "PBEsol": [46.7, 10.6, 19.1, 1.3, 0.0, 0.0]}, "relaxation_volume_Å3": {"r²SCAN": 21.3, "HSE06": 21.2, "PBEsol": 21.0}, "relaxation_volume_with_the_Fermi_level_at_the_conduction_band_Å3": {"r²SCAN": 19.4, "HSE06": 18.3, "PBEsol": 18.6}}, "hop": {"largest_moves_between_its_ends": "Zn by (0.0, -1.6, 2.2) Å and La by (0.0, 0.5, -0.7) Å", "barrier_eV": {"r²SCAN": 1.13, "HSE06": 1.03, "PBEsol": 0.98}, "migration_dipole_eV": {"r²SCAN": [28.1, -8.3, -6.5, 1.5, 0.0, 0.0], "HSE06": [28.3, -8.8, -7.4, 1.5, 0.0, 0.0], "PBEsol": [27.2, -8.8, -7.5, 1.3, 0.0, 0.0]}, "migration_volume_Å3": {"r²SCAN": 3.7, "HSE06": 3.5, "PBEsol": 3.2}, "slopes_of_the_barrier": {"meV_per_%_of_biaxial_strain": {"(0 0 1)": {"r²SCAN": -227, "HSE06": -228, "PBEsol": -220}}, "meV_per_%_of_strain_under_uniaxial_stress": {"[1 0 0]": {"r²SCAN": -323, "HSE06": -330, "PBEsol": -330}, "[1 1 0], [0 1 0]": {"r²SCAN": 85, "HSE06": 90, "PBEsol": 123}}}, "classical_rates_with_an_assumed_prefactor_of_1e13_per_s": {"at_400_°C": {"log10_of_hops_per_s": {"r²SCAN": 4.6, "HSE06": 5.3, "PBEsol": 5.6}, "factor_at_1_GPa_of_pressure": {"r²SCAN": 0.67, "HSE06": 0.69, "PBEsol": 0.71}, "range_of_the_methods_in_decades": 1.1}}}, "agreement_of_the_methods": "Each of the defect's volumes and slopes has 3 methods. Of the 8 that aren't close to zero, they agree on every sign, and their range is a median 4% of the largest size.", "series_in_r²SCAN": {"hydrostatic_pressure": {"volume_change_%": [-1.5, 0.0, 1.5], "pressure_GPa": [3.11, 0.0, -2.89], "lowest_form": {"mean_distance_from_Zn_to_its_4_nearest_O_Å": [1.916, 1.921, 1.927]}, "saddle": {"mean_distance_from_Zn_to_its_1_nearest_O_Å": [1.767, 1.773, 1.779]}, "barrier_eV": [1.199, 1.125, 1.057]}, "biaxial_strain_on_(0 0 1)": {"strain_%": [-2.0, -1.0, 0.0, 1.0, 2.0], "stress_GPa": [-9.87, -4.75, 0.0, 4.41, 8.51], "volume_change_per_unit_strain": 1.56, "lowest_form": {"mean_distance_from_Zn_to_its_4_nearest_O_Å": [null, 1.916, 1.921, 1.928, 1.935]}, "saddle": {"mean_distance_from_Zn_to_its_1_nearest_O_Å": [null, 1.761, 1.773, 1.784, 1.795]}, "barrier_eV": [null, 1.356, 1.125, 0.905, 0.708]}, "uniaxial_stress_along_[1 0 0]_unless_another_is_named": {"strain_%": [-1.0, 0.0, 1.0], "stress_GPa": [-2.92, 0.0, 3.09], "volume_change_per_unit_strain": 0.35, "lowest_form": {"mean_distance_from_Zn_to_its_4_nearest_O_Å": [null, 1.921, 1.922]}, "saddle": {"direction": ["[1 1 0]", null, "[1 0 0]"], "mean_distance_from_Zn_to_its_1_nearest_O_Å": [1.775, 1.773, 1.784]}, "barrier_eV": [null, 1.125, 0.908]}}, "run_times": ["r²SCAN relaxation and search for lower states of the perfect supercell, in the DFT code (160 atoms): 339 s on 8 vCPUs (AMD EPYC).", "r²SCAN relaxation and search for lower states, in the DFT code (161 atoms): 215 s on 8 vCPUs (AMD EPYC 9755).", "r²SCAN relaxations and searches for lower states under strain of the perfect supercell, in the DFT code, 4 runs (160 atoms): 477 to 950 s each on 8 vCPUs (AMD EPYC).", "r²SCAN relaxations and searches for lower states under strain, in the DFT code (161 atoms): 2,294 s on 8 vCPUs (AMD EPYC 9755).", "r²SCAN saddle search and search for lower states, in the DFT code (161 atoms): 1,077 s on 8 vCPUs (AMD EPYC 9755).", "r²SCAN saddle searches and searches for lower states under strain, in the DFT code (161 atoms): 2,719 s on 8 vCPUs (AMD EPYC 9755).", "HSE06 relaxation and search for lower states of the perfect supercell, in the DFT code (160 atoms): 37 s on one H200.", "HSE06 relaxation and search for lower states, in the DFT code (161 atoms): 33 s on one H100.", "HSE06 saddle search and search for lower states, in the DFT code (161 atoms): 31 s on one H100.", "PBEsol relaxation and search for lower states of the perfect supercell, in the DFT code (160 atoms): 165 s on 8 vCPUs (AMD EPYC).", "PBEsol relaxation and search for lower states, in the DFT code (161 atoms): 150 s on 8 vCPUs (AMD EPYC 9755).", "PBEsol saddle search and search for lower states, in the DFT code (161 atoms): 160 s on 8 vCPUs (AMD EPYC 9755)."]}